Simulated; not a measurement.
{"formula": "Na3Sc3SnO8", "space_group": "R-3m", "property": "band gap", "method": {"name": "HSE06, without phonons or spin–orbit coupling, but for the values that name the coupling", "program": "dft", "known_error": "In our tests on crystals other than halides to which it gave 4 to 6 eV, HSE06 missed 14 measured band gaps by 0.4 eV on average, nearly always too narrow, and 28 edges of absorption by as much, either way."}, "notes": ["The change that spin–orbit coupling makes to the gap is from HSE06 made self-consistent with it.", "Coordinates of k are in the reciprocal axes of the conventional cell."], "structure": {"cell": {"a": 6.317, "c": 16.408}, "sites": [["Na", "9d", 0.5, 0, 0.5], ["Sc", "9e", 0.5, 0, 0], ["Sn", "3a", 0, 0, 0], ["O", "6c", 0, 0, 0.2675], ["O", "18h", 0.1619, 0.8381, 0.0661]], "relaxed_in": "r²SCAN", "starting_structure": "a calculated one from the Alexandria database"}, "values": {"band_gap_eV": 5.04, "gap_type": "indirect", "valence_top_at": "zone-boundary point k = (0, 0.5, 1)", "conduction_bottom_at": "Γ", "least_direct_gap_eV": 5.15, "least_direct_gap_at": "Γ", "band_gap_with_spin_orbit_eV": 5.04, "least_direct_gap_with_spin_orbit_eV": 5.14}, "ground_state": {"method": "r²SCAN", "program": "dft", "energy_above_hull_meV_per_atom": 49, "band_gap_eV": 4.0, "band_gap_with_spin_orbit_eV": 4.0, "magnetic_order": "none"}, "run_times": {"this_property": ["HSE06 single point with band energies, 2 runs (15 atoms): 10 s (25 k-points, bands at 1 k-point) and 17 s (3×3×3 k-mesh, bands at 4 k-points) on 16 vCPUs (Intel Xeon).", "HSE06+SOC single point with band energies (15 atoms, 25 k-points, bands at 1 k-point): 56 s on 16 vCPUs (Intel Xeon).", "Together these used 22 vCPU-minutes."]}}